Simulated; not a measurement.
{"series": "Guests in place of Al at the coincidence interface of RuAl(110) with Si-terminated 3C-SiC(111)", "what_changes": "the guest", "about": "These values are gathered from the members' own records, and the series may have further members that aren't given here. A pair of members is compared in the methods that have both. The methods disagree on it if two put it in opposite orders, each by more than any stated margin, and it's otherwise too close to tell if one is within that margin. Signs are counted likewise. A percentage is null where the mean size is within the margin. Agreement between methods doesn't show that they're right.", "quantities": [{"quantity": "segregation energy, in eV: the guest's lowest form at the interface less its lowest in the bulk, so negative where it's bound", "methods_and_checks": [{"for": ["Si in place of Al", "P in place of Al", "S in place of Al", "Cl in place of Al", "Ti in place of Al", "Ni in place of Al", "Cu in place of Al", "Ru in place of Al", "W in place of Al"], "about": "r²SCAN relaxations, from a learned potential's search, with the other methods as single points on those structures, scaled to their own lattices. They're at 0 K, with one guest in a small periodic cell. A guest is kept to its named sort of site, in the bulk too, though it may prefer another. In our tests on 6 cases at interfaces, twice the area moved the lowest segregation energy by 0.04 eV on average (8% of the mean size, and at most 0.11 eV), and the change in the work of separation by 0.07 eV on average (8% of the mean size, and at most 0.18 eV). Harder searches on other potentials found a form over 0.05 eV lower, in the bulk or at the interface, in none of 20 random cases, and on the faces in 4 of 20. None of those tests had a compound wire or SiO2. Too few measurements could be compared to pass or fail our segregation energies at interfaces. Against the only one, a loosely measured enthalpy at Al's interface with Al₂O₃, r²SCAN bound the guest too weakly, by 57% of the measured size."}, {"for": ["Mn in place of Al", "Co in place of Al"], "about": "r²SCAN relaxations, from a learned potential's search, with the other methods as single points on those structures, scaled to their own lattices. They're at 0 K, with one guest in a small periodic cell. A guest is kept to its named sort of site, in the bulk too, though it may prefer another. In our tests on 6 cases at interfaces, twice the area moved the lowest segregation energy by 0.04 eV on average (8% of the mean size, and at most 0.11 eV), and the change in the work of separation by 0.07 eV on average (8% of the mean size, and at most 0.18 eV). Harder searches on other potentials found a form over 0.05 eV lower, in the bulk or at the interface, in none of 20 random cases, and on the faces in 4 of 20. None of those tests had a compound wire or SiO2. Too few measurements could be compared to pass or fail our segregation energies at interfaces. Against the only one, a loosely measured enthalpy at Al's interface with Al₂O₃, r²SCAN bound the guest too weakly, by 57% of the measured size."}], "members": [{"member": "Si in place of Al", "note": "In r²SCAN, at the interface, the cell without the guest is magnetic, which may be an artefact.", "r²SCAN": -0.19, "PBEsol": -0.17, "RPBE": -0.17}, {"member": "P in place of Al", "note": "In r²SCAN, at the interface, the cell without the guest is magnetic, which may be an artefact.", "r²SCAN": -0.52, "PBEsol": -0.46, "RPBE": -0.47}, {"member": "S in place of Al", "note": "In r²SCAN, at the interface, the cell without the guest is magnetic, which may be an artefact.", "r²SCAN": -1.07, "PBEsol": -0.89, "RPBE": -0.98}, {"member": "Cl in place of Al", "note": "In r²SCAN, at the interface, the cell without the guest is magnetic, which may be an artefact.", "r²SCAN": -2.51, "PBEsol": -2.1, "RPBE": -2.33}, {"member": "Ti in place of Al", "note": "In r²SCAN, at the interface, the cell without the guest is magnetic, which may be an artefact.", "r²SCAN": -0.04, "PBEsol": -0.04, "RPBE": -0.06}, {"member": "Mn in place of Al", "r²SCAN": -0.04, "PBEsol": -0.01, "RPBE": -0.02}, {"member": "Co in place of Al", "r²SCAN": -0.56, "PBEsol": -0.83, "RPBE": -0.72}, {"member": "Ni in place of Al", "r²SCAN": -0.81, "PBEsol": -0.83, "RPBE": -0.75}, {"member": "Cu in place of Al", "note": "In r²SCAN, at the interface, the cell without the guest is magnetic, which may be an artefact.", "r²SCAN": -0.91, "PBEsol": -0.85, "RPBE": -0.8}, {"member": "Ru in place of Al", "note": "In r²SCAN, at the interface, the cell without the guest is magnetic, which may be an artefact.", "r²SCAN": -0.56, "PBEsol": -0.86, "RPBE": -0.73}, {"member": "W in place of Al", "note": "In r²SCAN, at the interface, the cell without the guest is magnetic, which may be an artefact.", "r²SCAN": 0.15, "PBEsol": 0.12, "RPBE": 0.11}], "agreement": {"margin": 0.05, "PBEsol against r²SCAN": {"on_each_member's_sign": {"agree": 9, "disagree": 0, "too_close_to_tell": 2}, "on_each_pair's_order": {"agree": 44, "disagree": 0, "too_close_to_tell": 11}, "mean_difference": 0.0127, "mean_absolute_difference_as_percent_of_the_mean_size": 18.7, "mean_absolute_difference_in_changes_between_members_as_percent_of_their_mean_size": 27.3}, "RPBE against r²SCAN": {"on_each_member's_sign": {"agree": 9, "disagree": 0, "too_close_to_tell": 2}, "on_each_pair's_order": {"agree": 48, "disagree": 0, "too_close_to_tell": 7}, "mean_difference": 0.0127, "mean_absolute_difference_as_percent_of_the_mean_size": 12.5, "mean_absolute_difference_in_changes_between_members_as_percent_of_their_mean_size": 16.0}}}, {"quantity": "change in the ideal work of separation, in eV for each guest, when the interface is parted into two free faces, with the guest on the face of the wire", "methods_and_checks": [{"for": ["Si in place of Al", "P in place of Al", "S in place of Al", "Cl in place of Al", "Ti in place of Al", "Cu in place of Al", "Ru in place of Al", "W in place of Al"], "about": "r²SCAN relaxations, from a learned potential's search, with the other methods as single points on those structures, scaled to their own lattices. They're at 0 K, with one guest in a small periodic cell. A guest is kept to its named sort of site, in the bulk too, though it may prefer another. In our tests on 6 cases at interfaces, twice the area moved the lowest segregation energy by 0.04 eV on average (8% of the mean size, and at most 0.11 eV), and the change in the work of separation by 0.07 eV on average (8% of the mean size, and at most 0.18 eV). Harder searches on other potentials found a form over 0.05 eV lower, in the bulk or at the interface, in none of 20 random cases, and on the faces in 4 of 20. None of those tests had a compound wire or SiO2. This sort missed its lab check, of the sign of a guest's effect on adhesion. With the guest in the lowest form that counted on either face, r²SCAN (in some cases r²SCAN+rVV10) had the right sign in 12 of 13 cases where it lowers a measured adhesion, and in 6 of 11 where it raises one (3 of 11 before we found values on oxides' faces unsound, and stopped counting them). With the guest kept on the wire's face those were 9 of 13 and 9 of 11. Most of the measurements are loose, and a bare face can be far more reactive than a real one."}, {"for": ["Mn in place of Al", "Co in place of Al"], "about": "r²SCAN relaxations, from a learned potential's search, with the other methods as single points on those structures, scaled to their own lattices. They're at 0 K, with one guest in a small periodic cell. A guest is kept to its named sort of site, in the bulk too, though it may prefer another. In our tests on 6 cases at interfaces, twice the area moved the lowest segregation energy by 0.04 eV on average (8% of the mean size, and at most 0.11 eV), and the change in the work of separation by 0.07 eV on average (8% of the mean size, and at most 0.18 eV). Harder searches on other potentials found a form over 0.05 eV lower, in the bulk or at the interface, in none of 20 random cases, and on the faces in 4 of 20. None of those tests had a compound wire or SiO2. This sort missed its lab check, of the sign of a guest's effect on adhesion. With the guest in the lowest form that counted on either face, r²SCAN (in some cases r²SCAN+rVV10) had the right sign in 12 of 13 cases where it lowers a measured adhesion, and in 6 of 11 where it raises one (3 of 11 before we found values on oxides' faces unsound, and stopped counting them). With the guest kept on the wire's face those were 9 of 13 and 9 of 11. Most of the measurements are loose, and a bare face can be far more reactive than a real one."}], "members": [{"member": "Si in place of Al", "note": "In r²SCAN, at the interface, the cell without the guest is magnetic, which may be an artefact. In r²SCAN, PBEsol and RPBE, on the faces, the cell without the guest is magnetic, and the guest can change its moments. ", "r²SCAN": 0.08, "PBEsol": 0.13, "RPBE": 0.06}, {"member": "P in place of Al", "note": "In r²SCAN, at the interface, the cell without the guest is magnetic, which may be an artefact. In r²SCAN, PBEsol and RPBE, on the faces, the cell without the guest is magnetic, and the guest can change its moments. ", "r²SCAN": -0.16, "PBEsol": -0.1, "RPBE": -0.2}, {"member": "S in place of Al", "note": "In r²SCAN, at the interface, the cell without the guest is magnetic, which may be an artefact. In r²SCAN, PBEsol and RPBE, on the faces, the cell without the guest is magnetic, and the guest can change its moments. ", "r²SCAN": -0.37, "PBEsol": -0.41, "RPBE": -0.46}, {"member": "Cl in place of Al", "note": "In r²SCAN, at the interface, the cell without the guest is magnetic, which may be an artefact. In r²SCAN, PBEsol and RPBE, on the faces, the cell without the guest is magnetic, and the guest can change its moments. ", "r²SCAN": -1.27, "PBEsol": -0.95, "RPBE": -1.31}, {"member": "Ti in place of Al", "note": "In r²SCAN, at the interface, the cell without the guest is magnetic, which may be an artefact. In r²SCAN, PBEsol and RPBE, on the faces, the cell without the guest is magnetic, and the guest can change its moments.", "r²SCAN": -0.01, "PBEsol": 0.01, "RPBE": 0.02}, {"member": "Mn in place of Al", "r²SCAN": -0.03, "PBEsol": -0.06, "RPBE": -0.04}, {"member": "Co in place of Al", "r²SCAN": 0.54, "PBEsol": 0.79, "RPBE": 0.71}, {"member": "Cu in place of Al", "note": "In r²SCAN, at the interface, the cell without the guest is magnetic, which may be an artefact. In r²SCAN, PBEsol and RPBE, on the faces, the cell without the guest is magnetic, and the guest can change its moments. ", "r²SCAN": 0.62, "PBEsol": 0.69, "RPBE": 0.54}, {"member": "Ru in place of Al", "note": "In r²SCAN, at the interface, the cell without the guest is magnetic, which may be an artefact. In r²SCAN, PBEsol and RPBE, on the faces, the cell without the guest is magnetic, and the guest can change its moments. ", "r²SCAN": 0.45, "PBEsol": 0.75, "RPBE": 0.64}, {"member": "W in place of Al", "note": "In r²SCAN, at the interface, the cell without the guest is magnetic, which may be an artefact. In r²SCAN, PBEsol and RPBE, on the faces, the cell without the guest is magnetic, and the guest can change its moments.", "r²SCAN": -0.22, "PBEsol": -0.19, "RPBE": -0.17}], "agreement": {"margin": 0.05, "PBEsol against r²SCAN": {"on_each_member's_sign": {"agree": 8, "disagree": 0, "too_close_to_tell": 2}, "on_each_pair's_order": {"agree": 40, "disagree": 2, "too_close_to_tell": 3}, "mean_difference": 0.103, "mean_absolute_difference_as_percent_of_the_mean_size": 31.2, "mean_absolute_difference_in_changes_between_members_as_percent_of_their_mean_size": 24.9}, "RPBE against r²SCAN": {"on_each_member's_sign": {"agree": 8, "disagree": 0, "too_close_to_tell": 2}, "on_each_pair's_order": {"agree": 40, "disagree": 2, "too_close_to_tell": 3}, "mean_difference": 0.016, "mean_absolute_difference_as_percent_of_the_mean_size": 19.2, "mean_absolute_difference_in_changes_between_members_as_percent_of_their_mean_size": 18.0}}}, {"quantity": "change in the ideal work of separation, in eV for each guest, when the interface is parted into two free faces, with the guest on the face of the other material", "methods_and_checks": [{"for": ["Si in place of Al", "P in place of Al", "S in place of Al", "Cl in place of Al", "Cu in place of Al", "Ru in place of Al"], "about": "r²SCAN relaxations, from a learned potential's search, with the other methods as single points on those structures, scaled to their own lattices. They're at 0 K, with one guest in a small periodic cell. A guest is kept to its named sort of site, in the bulk too, though it may prefer another. In our tests on 6 cases at interfaces, twice the area moved the lowest segregation energy by 0.04 eV on average (8% of the mean size, and at most 0.11 eV), and the change in the work of separation by 0.07 eV on average (8% of the mean size, and at most 0.18 eV). Harder searches on other potentials found a form over 0.05 eV lower, in the bulk or at the interface, in none of 20 random cases, and on the faces in 4 of 20. None of those tests had a compound wire or SiO2. This sort missed its lab check, of the sign of a guest's effect on adhesion. With the guest in the lowest form that counted on either face, r²SCAN (in some cases r²SCAN+rVV10) had the right sign in 12 of 13 cases where it lowers a measured adhesion, and in 6 of 11 where it raises one (3 of 11 before we found values on oxides' faces unsound, and stopped counting them). With the guest kept on the wire's face those were 9 of 13 and 9 of 11. Most of the measurements are loose, and a bare face can be far more reactive than a real one."}, {"for": ["Co in place of Al"], "about": "r²SCAN relaxations, from a learned potential's search, with the other methods as single points on those structures, scaled to their own lattices. They're at 0 K, with one guest in a small periodic cell. A guest is kept to its named sort of site, in the bulk too, though it may prefer another. In our tests on 6 cases at interfaces, twice the area moved the lowest segregation energy by 0.04 eV on average (8% of the mean size, and at most 0.11 eV), and the change in the work of separation by 0.07 eV on average (8% of the mean size, and at most 0.18 eV). Harder searches on other potentials found a form over 0.05 eV lower, in the bulk or at the interface, in none of 20 random cases, and on the faces in 4 of 20. None of those tests had a compound wire or SiO2. This sort missed its lab check, of the sign of a guest's effect on adhesion. With the guest in the lowest form that counted on either face, r²SCAN (in some cases r²SCAN+rVV10) had the right sign in 12 of 13 cases where it lowers a measured adhesion, and in 6 of 11 where it raises one (3 of 11 before we found values on oxides' faces unsound, and stopped counting them). With the guest kept on the wire's face those were 9 of 13 and 9 of 11. Most of the measurements are loose, and a bare face can be far more reactive than a real one."}], "members": [{"member": "Si in place of Al", "note": "In r²SCAN, at the interface, the cell without the guest is magnetic, which may be an artefact. In r²SCAN, PBEsol and RPBE, on the faces, the cell without the guest is magnetic, and the guest can change its moments. ", "r²SCAN": 2.52, "PBEsol": 2.76, "RPBE": 2.38}, {"member": "P in place of Al", "note": "In r²SCAN, at the interface, the cell without the guest is magnetic, which may be an artefact. In r²SCAN, PBEsol and RPBE, on the faces, the cell without the guest is magnetic, and the guest can change its moments. ", "r²SCAN": 1.78, "PBEsol": 2.0, "RPBE": 1.45}, {"member": "S in place of Al", "note": "In r²SCAN, at the interface, the cell without the guest is magnetic, which may be an artefact. In r²SCAN, PBEsol and RPBE, on the faces, the cell without the guest is magnetic, and the guest can change its moments. ", "r²SCAN": 0.35, "PBEsol": 0.65, "RPBE": 0.08}, {"member": "Cl in place of Al", "note": "In r²SCAN, at the interface, the cell without the guest is magnetic, which may be an artefact. In r²SCAN, PBEsol and RPBE, on the faces, the cell without the guest is magnetic, and the guest can change its moments. ", "r²SCAN": -2.08, "PBEsol": -1.62, "RPBE": -2.16}, {"member": "Co in place of Al", "r²SCAN": 2.29, "PBEsol": 2.46, "RPBE": 2.0}, {"member": "Cu in place of Al", "note": "In r²SCAN, at the interface, the cell without the guest is magnetic, which may be an artefact. In r²SCAN, PBEsol and RPBE, on the faces, the cell without the guest is magnetic, and the guest can change its moments. ", "r²SCAN": 2.05, "PBEsol": 2.11, "RPBE": 1.68}, {"member": "Ru in place of Al", "note": "In r²SCAN, at the interface, the cell without the guest is magnetic, which may be an artefact. In r²SCAN, PBEsol and RPBE, on the faces, the cell without the guest is magnetic, and the guest can change its moments. ", "r²SCAN": 1.82, "PBEsol": 2.27, "RPBE": 1.69}], "agreement": {"margin": 0.05, "PBEsol against r²SCAN": {"on_each_member's_sign": {"agree": 7, "disagree": 0}, "on_each_pair's_order": {"agree": 19, "disagree": 1, "too_close_to_tell": 1}, "mean_difference": 0.271, "mean_absolute_difference_as_percent_of_the_mean_size": 14.7, "mean_absolute_difference_in_changes_between_members_as_percent_of_their_mean_size": 10.3}, "RPBE against r²SCAN": {"on_each_member's_sign": {"agree": 7, "disagree": 0}, "on_each_pair's_order": {"agree": 19, "disagree": 0, "too_close_to_tell": 2}, "mean_difference": -0.23, "mean_absolute_difference_as_percent_of_the_mean_size": 12.5, "mean_absolute_difference_in_changes_between_members_as_percent_of_their_mean_size": 7.9}}}]}